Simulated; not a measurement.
{"formula": "SrAl2O4", "space_group": "P2_1", "property": "point defect", "of": {"defect": "La on Sr's site", "site": ["Sr", "2a", 0.199, 0, 0.0303]}, "method": {"name": "HSE06 supercell at one k-point, with the atoms held where r²SCAN left them after a search in PBEsol, and corrected for its size", "program": "VASP 6.6.1, with our DFT code for the band gap and the permittivities, and pydefect 0.10.1 for the correction", "known_error": "Twenty donors' levels were 0.13 eV from measured ones on average, but the eight deeper than 0.1 eV were 0.3 off and the worst 1.2."}, "notes": ["Only the nearest neighbours are listed, so longer bonds may be left out.", "The remaining notes are on the crystal's structure and ground state.", "The gap in r²SCAN is typically 20 to 30% too narrow, by our tests."], "caution": "Some of these results are doubtful; see the notes after them.", "structure": {"cell": {"a": 5.164, "b": 8.808, "c": 8.445, "beta": 93.5}, "sites": [["Sr", "2a", 0.199, 0, 0.0303], ["Sr", "2a", 0.2516, 0.9929, 0.4898], ["Al", "2a", 0.2, 0.323, 0.32], ["Al", "2a", 0.2222, 0.3247, 0.7082], ["Al", "2a", 0.2713, 0.6547, 0.2], ["Al", "2a", 0.2883, 0.662, 0.8099], ["O", "2a", 0.0623, 0.1985, 0.8287], ["O", "2a", 0.0979, 0.8276, 0.7941], ["O", "2a", 0.1016, 0.5093, 0.7322], ["O", "2a", 0.1181, 0.275, 0.5131], ["O", "2a", 0.3439, 0.5027, 0.3282], ["O", "2a", 0.3541, 0.6064, 0.0082], ["O", "2a", 0.4083, 0.1769, 0.2687], ["O", "2a", 0.4369, 0.8218, 0.2639]], "relaxed_in": "r²SCAN", "starting_structure": "a measured one from the Crystallography Open Database"}, "values": {"host_band_gap_eV": 5.95, "stable_charges": null, "transition_levels": [{"charges": "+1/0", "above_valence_band_eV": null, "below_conduction_band_eV": null}]}, "ground_state": {"method": "r²SCAN", "program": "our DFT code", "energy_above_hull_meV_per_atom": 0, "magnetic_order": "none"}, "notes_on_the_results": {"notes": ["Charges from +1 to −1 were calculated, in a supercell of 56 atoms whose images lie 9.6 Å apart. There, at one mean-value k-point, away from Γ, VASP relaxed ten defect structures with PBEsol, and then, with r²SCAN, the best at each charge that the defect held. A relaxation stops, often at its first step in the second functional, once it is predicted to gain under 4 meV more in the first or 8 meV in the second, and that gain is counted. One that runs out of steps may have up to 50 meV left. The size correction (after Kumagai and Oba) uses a static permittivity of 7.1 to 10.6 by axis. Of two sites it is on the one that is lowest at a charge of +1, by 0.13 eV in PBEsol. Its other charges were started only there, and on another site its levels may differ.", "VASP then ran HSE06 on two of the defect's structures and on the perfect cell, with the atoms held. Those are the states that were stable in r²SCAN or might become so, and the hybrid hasn't tested any other charge. The valence-band top is the perfect cell's highest level, moved by r²SCAN's step from its k-point to the true top, and the gap of 6.0 eV is HSE06's by our DFT code.", "The study in r²SCAN has these doubts. At a charge of 0 the electron settles on La, whose empty 4f levels r²SCAN puts too low, so that charge's energy and levels aren't settled. The hybrid ran only on its structures, so a level beside a charge of 0 isn't settled here either.", "As the Fermi level rises through the gap, the defect's charge seems to go from +1 to 0. (+1/0) isn't settled: at a charge of 0, the study in r²SCAN, with self-interaction taken out, traps its electron, and the hybrid binds it less than that study does, and by under 0.6 eV if at all, on a structure from that study. It isn't known whether the defect can turn negative.", "Counting from the valence-band top, the study from r²SCAN's energies, in the same gap, has (+1/0) at 4.61 eV. That study's energy at a charge of 0 isn't plain r²SCAN's, whose self-interaction tends to spread a carrier. The trapped electron's energy is taken from its orbital, as calculated in the same structure without that carrier. Not all of that study's levels are settled.", "At a charge of +1, it has 7 O at 2.47 to 2.79 Å, where Sr had 7 O at 2.51 to 3.00 Å.", "With self-interaction taken out, the study in r²SCAN traps an electron 1.34 eV from the conduction-band bottom, at a charge of 0. Methods can differ by half an eV or more on such a carrier, even on one structure.", "Where La has a partly filled d or f shell, its levels are less sure, since its structures and spins are r²SCAN's, and a hybrid too can misplace such a shell. At a charge of −1 the extra electrons spread widely from each of the search's usual starting structures that settled in PBEsol, whose conduction band lies too low. So four distorted starting structures were relaxed again at a k-point where that band lies 1.03 eV higher. The lowest structure that kept those electrons localised was relaxed in r²SCAN at the usual k-point, and kept them there too.", "These further numbers aren't settled. A state at a charge of 0 isn't counted, since a carrier is bound less than in r²SCAN with its self-interaction taken out. If it is counted, then by HSE06's own states, at +1 and 0, (+1/0) lies 0.34 eV inside the conduction band.", "No starting structure put a second electron into the first one's distortion, so a state with two may lie lower than any here, which would deepen its level or add one.", "HSE06 often makes so wide a gap too narrow, by a few tenths of an eV or, in the widest, by over 2 eV, so levels may lie further from one edge or both than is given, and one just inside the true gap may be missed."]}, "run_times": {"this_property": ["Our DFT code, r²SCAN single point (28 atoms, 24 k-points): 19 s on 4 vCPUs (AMD EPYC).", "Our DFT code, HSE06 single point with band energies (28 atoms, 16 k-points, bands at 1 k-point): 72 s on 16 vCPUs (AMD EPYC).", "Our DFT code, r²SCAN single point with band energies (28 atoms, 54 k-points, bands at 4 k-points): 8 s on 16 vCPUs (AMD EPYC).", "Our DFT code, r²SCAN DFPT Γ-point phonons, permittivity and Born charges with their ground state (28 atoms, 24 k-points, further k-points of its own for the field's response): 69 s on 16 vCPUs (AMD EPYC).", "pydefect, finite-size charge corrections, 16 runs: 2 to 3 s each on 4 vCPUs (AMD EPYC), summing to 42 s.", "Its runs, timed or not, include those on the perfect crystal, and the semilocal search for the defect's structures."]}}